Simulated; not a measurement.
{"formula": "La4NiPd3", "space_group": "Pmm2", "property": "plasma frequency and Fermi velocity", "method": {"name": "r²SCAN", "program": "The DFT code and BoltzTraP2 26.3.1", "known_error": "In our tests on 28 metals, its plasma frequencies missed the measured ones by 13% in the median and were mostly too high, most of all in the magnets Fe and FeSn, at 1.7 and 2.6 times the measured."}, "notes": ["BoltzTraP2 interpolated the bands from 1235 irreducible k-points. The sums over the Fermi surface are at 300 K, without spin–orbit coupling. The plasma frequency is Drude's, unscreened. All electrons are taken to have one mean free path λ, which isn't calculated. Correlations that make electrons heavier are left out."], "values": {"plasma_frequency_eV": 4.41, "rms_fermi_velocity_1e5_m_per_s": 5.08, "resistivity_times_mean_free_path_1e-16_ohm_m2": 13.4, "lowest_plasma_frequency_eV": 3.61, "highest_plasma_frequency_eV": 5.09, "resistivity_times_mean_free_path_along_best_axis_1e-16_ohm_m2": 9.89, "resistivity_times_mean_free_path_along_worst_axis_1e-16_ohm_m2": 19.7}, "structure": {"cell": {"a": 3.944, "b": 4.613, "c": 10.956}, "sites": [["La", "1a", 0, 0, 0], ["La", "1b", 0, 0.5, 0.2784], ["La", "1c", 0.5, 0, 0.518], ["La", "1d", 0.5, 0.5, 0.7795], ["Ni", "1a", 0, 0, 0.7301], ["Pd", "1b", 0, 0.5, 0.5634], ["Pd", "1c", 0.5, 0, 0.2311], ["Pd", "1d", 0.5, 0.5, 0.0567]], "relaxed_in": "r²SCAN", "starting_structure": "a calculated one from the Alexandria database"}, "ground_state": {"method": "r²SCAN", "program": "dft", "energy_above_hull_meV_per_atom": 10, "magnetic_order": "none"}, "notes_on_the_results": {"notes": ["The plasma frequency is 5.09 eV along b, 4.39 along a and 3.61 along c, with a root mean square of 4.41. On their own k-mesh, these sums have 0.72 states per eV and atom at the Fermi level.", "The resistivity times λ is 9.89 × 10⁻¹⁶ Ω m² along b, 13.7 along a and 19.7 along c, with a harmonic mean of 13.4."]}, "run_times": {"this_property": ["r²SCAN single point with band energies (8 atoms, 240 k-points, bands at 72 k-points): 41 s on 4 vCPUs (AMD EPYC).", "r²SCAN single point with band energies, 6 runs (8 atoms, 240 k-points): from 18 s (bands at 195 k-points) to 54 s (bands at 1,235 k-points) on 16 vCPUs (AMD EPYC), summing to 3.5 min.", "BoltzTraP2, band interpolation and Boltzmann transport, 4 runs (8 atoms): from 4 s (6 bands, 72 irreducible k-points) to 11 s (7 bands, 1,235 irreducible k-points) on 4 vCPUs (Intel Xeon), summing to 24 s.", "Together these used 61 vCPU-minutes."]}}